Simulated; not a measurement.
{"formula": "CuInS2", "space_group": "I-42d", "property": "the band gap in LAK, TASK, mTASK or HLE17, semilocal stand-ins for a hybrid", "method": {"name": "a meta-GGA made for gaps, starting from the crystal as relaxed in r²SCAN", "program": "VASP 6.6.1", "settings": {"functional": "TASK"}, "run_in": "TASK", "in_general": "Each meta-GGA is self-consistent on the ground state's structure and magnetic order, without spin–orbit coupling. In our tests against measured gaps, mean errors for s–p semiconductors and wide-gap insulators were: TASK +0.1 and −0.5 eV, mTASK +0.4 and +0.5, LAK −0.2 and −2.4, HLE17 −0.3 and −1.7, and r²SCAN −0.6 and −2.5. All were low for oxides with empty d shells, and TASK averaged −0.7 in oxides and fluorides. VASP gives the levels, and our own scripts find the band edges. Any check in GPAW calls Libxc through a wrapper of our own for LAK and HLE17, and makes some of its PAW files afresh."}, "values": {"band_gap_in_TASK_in_eV": 0.97, "excess_of_the_least_direct_gap_over_the_band_gap_in_TASK_in_eV": 0}, "structure": {"cell": {"a": 5.521, "c": 11.132}, "sites": [["Cu", "4a", 0, 0, 0], ["In", "4b", 0, 0, 0.5], ["S", "8d", 0.2217, 0.25, 0.125]], "relaxed_in": "r²SCAN", "starting_structure": "a measured one from the Crystallography Open Database"}, "notes_on_the_results": {"notes": ["Band gap in TASK, by VASP, on the structure that r²SCAN gave: 0.97 eV, direct, at Γ.", "Band gap in r²SCAN itself, by our DFT code in the ground state: 0.36 eV, direct, at Γ."]}, "run_times": {"this_calculation": ["VASP, TASK ground state and band-edge search (8 atoms, 147 k-points): 5.2 min on 16 vCPUs (Intel Xeon)."]}}